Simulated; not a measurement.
{"formula": "NaAc2WO6", "space_group": "R-3", "property": "orbital make-up of the electronic states", "method": {"name": "r²SCAN+U (U = 3 eV on W), with Löwdin's projections of the states", "program": "our DFT code", "known_error": "In our tests on eleven compounds of Cr to Ni, VASP's U, which acts on other orbitals than our DFT code's, gave the d states 1 to 9 points more of the valence edge, in one made the lowest empty state another band's, and moved the d states' centre up by up to 0.4 eV and the anion's p down by up to 0.6 in the five where those were compared, while another choice of orbitals often changes a share by 10 to 60% of itself."}, "notes": ["Our DFT code projects the states on free atoms' orbitals, made orthogonal by Löwdin's method, and our own script averages over energy, so counts and shares are approximate.", "A shell's centre is the mean energy of the middle 80% of its filled states, over all its element's atoms, and its marks are the means around their 10% and 90% points. Its count includes its share of the bonds, so a formally empty shell has one too.", "What a shell has below the lowest energy that is counted, as in the 2s bands of N, O and F, is left out, so its count can be short.", "Energies are from the valence-band top, and states are counted down to −12 eV. A shell may have gaps between its marks, so its centre is a mean and needn't be a level. Weight in a distant band can pull a mark far out, and the centre too.", "The U lowers the filled states of the shell that it acts on and raises the empty ones, so these figures depend on its size.", "The shares of the highest filled and the lowest empty state are means over any states that are degenerate with them. Those within 0.3 eV can differ, since a flatter band nearby can outweigh that state.", "The rest of the states lies in shells that aren't named, such as most elements' outer s, or in no orbital, as between the atoms. Most metals' empty p shells aren't projected on, so their neighbours' counts and shares take in part of that weight.", "The d shell of Ac is wide enough to take in part of the neighbours' states, so its weight in the filled states can be too high.", "The f shell of Ac is empty in the free atom, so its count is mixed in from other states, and its weight in the filled states depends much on the projection.", "These states are calculated without spin–orbit coupling, which would split W 5d.", "The remaining notes are on the crystal's structure and ground state.", "The gap in r²SCAN+U may be too narrow, but a U on Mo or W can also open a gap in a crystal that is really a metal.", "The magnetic orders were compared without spin–orbit coupling, which is strong on W, and can change which is lowest.", "r²SCAN+U can choose the wrong magnetic order, or give one to a crystal that really has none.", "A U can give moments to a compound with one d electron that really has none, as it does the metal SrVO₃, and VO₂, whose ions really pair."], "caution": "The crystal's structure or ground state is in some doubt; see the notes after the results.", "structure": {"cell": {"a": 5.966, "c": 13.671}, "sites": [["Na", "3a", 0, 0, 0], ["Ac", "6c", 0, 0, 0.2518], ["W", "3b", 0, 0, 0.5], ["O", "18f", 0.0285, 0.4295, 0.2458]], "relaxed_in": "r²SCAN+U (U = 3 eV on W)", "starting_structure": "a calculated one from the Alexandria database"}, "values": {"filled_shells": {"Ac 6d": {"electrons_per_atom": 1.1, "centre_eV": -4.59, "lower_mark_eV": -6.2, "upper_mark_eV": -2.9}, "Ac 5f": {"electrons_per_atom": 0.4, "centre_eV": -4.07, "lower_mark_eV": -6.0, "upper_mark_eV": -2.6}, "W 5d": {"electrons_per_atom": 3.2, "centre_eV": -5.28, "lower_mark_eV": -6.5, "upper_mark_eV": -0.5}, "O 2p": {"electrons_per_atom": 4.8, "centre_eV": -4.07, "lower_mark_eV": -6.0, "upper_mark_eV": -2.7}}, "shares_within_0.3_eV_of_the_valence_band_top_percent": {"W 5d": 49, "O 2p": 38, "Ac 6d": 6, "Ac 5f": 3, "the rest": 4}, "shares_within_0.3_eV_of_the_conduction_band_bottom_percent": {"W 5d": 67, "O 2p": 21, "Ac 6d": 7, "Ac 5f": 2, "the rest": 3}, "shares_of_the_highest_filled_state_percent": {"W 5d": 51, "O 2p": 37, "Ac 6d": 5, "Ac 5f": 2, "the rest": 5}, "shares_of_the_lowest_empty_state_percent": {"W 5d": 68, "O 2p": 16, "Ac 6d": 9, "Ac 5f": 2, "the rest": 4}, "other_spins_edge_below_the_valence_band_top_eV": 2.35, "other_spins_edge_above_the_conduction_band_bottom_eV": 0.37, "top_and_bottom_have_opposite_spins": false}, "ground_state": {"method": "r²SCAN+U", "program": "our DFT code", "energy_above_hull_meV_per_atom": 0, "magnetic_order": "ferromagnetic"}, "notes_on_the_results": {"notes": ["The remaining notes are on the crystal's structure and ground state.", "The lowest calculated mixture of competing phases rests on the fitted energy of W, with which that metal's compounds are usually off by 0.1 eV for each of its atoms, and seldom by over 0.3. Alloys and other metal-rich compounds of W are left out in r²SCAN+U, and one of them might lower the mixture.", "The electrons with a U may settle in several states, and this is the lowest that a search found in this cell."]}, "run_times": {"this_property": ["Our DFT code, r²SCAN+U single point with density of states (10 atoms, 5×5×5 k-mesh, 12×12×12 k-mesh for the density of states, spin-polarised): 22 s on 16 vCPUs (AMD EPYC)."]}}